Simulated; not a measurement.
{"formula": "Si2ON2", "space_group": "Cmc2_1", "property": "a dopant's or impurity's charge states, levels and formation energy", "of": {"defect": "K on Si's site"}, "series": ["Guests on Si's site in Si2ON2 (Cmc2_1)", "K on Si's site in different crystals"], "results": {"r²SCAN": {"method": {"name": "r²SCAN supercell at one k-point, searched from several starting structures in PBEsol, with more supplied afterwards, corrected for its size, and set against HSE06's band edges, with the energies of the states that are stable or nearly so from a larger supercell of 160 atoms", "program": "VASP 6.6.1 for the supercells and the alignment of the band edges, and our DFT code for the host's permittivities, gap in HSE06 and competing phases, with our own scripts for the search, the relaxations and the size correction", "known_error": "As it's run here, against 16 measured levels of s and p elements on a site (12 in Si or Ge), this method was 0.09 eV off on average, or 7% of the gap (34% at worst), where guessing mid-gap is 31% off. That passed our mark. It gave no value for 2 more. The tests of the method as it's run here weren't blind: the calculation, and our rules for which values count, were refined after results on those cases had been seen, though nothing was fitted to them. Formation energies were checked only for 8 interstitial 3d metals in Si, and were 0.43 eV (16%) from measured ones on average, and mostly too low.", "formation_energies": "They are VASP's, all lowered by 0.05 eV, which is our DFT code's difference from it on single points at a charge of −2, each with its own elements. That is because VASP's PAW files here are lighter."}, "values": {"host_band_gap_in_HSE06_eV": 6.62, "stable_charges": [2, 1, 0, -1, -2, -3], "transition_levels": [{"charges": "+2/+1", "above_valence_band_eV": 1.08, "below_conduction_band_eV": 5.53}, {"charges": "+1/0", "above_valence_band_eV": 1.3, "below_conduction_band_eV": 5.32}, {"charges": "0/-1", "above_valence_band_eV": 1.84, "below_conduction_band_eV": 4.78}, {"charges": "-1/-2", "above_valence_band_eV": 2.74, "below_conduction_band_eV": 3.87}, {"charges": "-2/-3", "above_valence_band_eV": 3.76, "below_conduction_band_eV": 2.85}], "formation_energy_with_fermi_level_at_valence_band_top_eV": {"+3": 7.96, "+2": 7.6, "+1": 8.68, "0": 9.97, "-1": 11.81, "-2": 14.56, "-3": 18.32}, "formation_energy_with_fermi_level_in_mid_gap_eV": 7.94, "growth_for_these_energies": {"favours_the_defect": "most", "chemical_potentials_from_elements_at_0_K_eV": {"K": -1.1, "Si": -1.6}, "in_equilibrium_with": ["N₂ gas at 1000 K and 1 bar", "solid Si₃N₄ from the Materials Project", "solid KSi₂O₃N (structure from our own calculations)"]}, "unpaired_electrons": {"+2": 1, "+1": 0, "0": 1, "-1": 2, "-2": 1, "-3": 0}, "capture_of_a_carrier": {"charge_before": -3, "captures": "hole", "zero_phonon_line_eV": 3.76, "relaxation_energy_eV": 0.68, "mean_phonon_energy_meV": 83, "huang_rhys_factor": 8.2, "classical_barrier_to_nonradiative_capture_eV": 3.49, "emission_peak_if_radiative_eV": 3.08, "emission_width_at_300_K_eV": 0.58}}, "bader_charges": {"method": "Bader's partition of r²SCAN's density in our DFT code, on VASP's structures and spins, in units of e. They are usually much smaller than formal charges.", "by_the_cell's_charge": {"+2": {"guest": 0.82, "atom_that_it_replaces": 3.26, "nearest_neighbours": [{"element": "O", "count": 3, "mean_charge": -1.6, "in_the_perfect_crystal": -1.7}, {"element": "N", "count": 4, "mean_charge": -2.4, "in_the_perfect_crystal": -2.41}]}, "+1": {"guest": 0.82, "atom_that_it_replaces": 3.26, "nearest_neighbours": [{"element": "Si", "count": 1, "mean_charge": 3.23, "in_the_perfect_crystal": 3.26}, {"element": "O", "count": 2, "mean_charge": -1.63, "in_the_perfect_crystal": -1.7}, {"element": "N", "count": 3, "mean_charge": -2.37, "in_the_perfect_crystal": -2.41}]}, "0": {"guest": 0.8, "atom_that_it_replaces": 3.26, "nearest_neighbours": [{"element": "O", "count": 2, "mean_charge": -1.58, "in_the_perfect_crystal": -1.7}, {"element": "N", "count": 3, "mean_charge": -2.41, "in_the_perfect_crystal": -2.41}]}, "−1": {"guest": 0.8, "atom_that_it_replaces": 3.26, "nearest_neighbours": [{"element": "O", "count": 2, "mean_charge": -1.6, "in_the_perfect_crystal": -1.7}, {"element": "N", "count": 2, "mean_charge": -2.3, "in_the_perfect_crystal": -2.41}]}, "−2": {"guest": 0.79, "atom_that_it_replaces": 3.26, "nearest_neighbours": [{"element": "Si", "count": 1, "mean_charge": 3.21, "in_the_perfect_crystal": 3.26}, {"element": "O", "count": 2, "mean_charge": -1.63, "in_the_perfect_crystal": -1.7}, {"element": "N", "count": 3, "mean_charge": -2.34, "in_the_perfect_crystal": -2.41}]}, "−3": {"guest": 0.79, "atom_that_it_replaces": 3.26, "nearest_neighbours": [{"element": "Si", "count": 1, "mean_charge": 3.2, "in_the_perfect_crystal": 3.26}, {"element": "O", "count": 2, "mean_charge": -1.65, "in_the_perfect_crystal": -1.7}, {"element": "N", "count": 3, "mean_charge": -2.37, "in_the_perfect_crystal": -2.41}]}}}, "second_code": {"method": "Our DFT code repeated the stable states in r²SCAN as single points on VASP's structures and spins, with its own PAW files and its own energies of the elements. It then searched each for a lower electronic state, with the spin free and the atoms held. The structures, the band edges, any change in a larger supercell and any hydrogen-like estimate are taken from the first calculation, so those aren't checked.", "levels_above_valence_band": {"(+2/+1)": {"VASP_eV": 1.08, "dft_eV": 1.08, "difference_as_percent_of_the_gap": -0.1}, "(+1/0)": {"VASP_eV": 1.3, "dft_eV": 1.44, "difference_as_percent_of_the_gap": 2.2}, "(0/−1)": {"VASP_eV": 1.84, "dft_eV": 1.8, "difference_as_percent_of_the_gap": -0.6}, "(−1/−2)": {"VASP_eV": 2.74, "dft_eV": 2.71, "difference_as_percent_of_the_gap": -0.5}, "(−2/−3)": {"VASP_eV": 3.76, "dft_eV": 3.71, "difference_as_percent_of_the_gap": -0.8}}, "formation_energy_from_the_elements_in_mid_gap": {"VASP_eV": 8.5, "dft_eV": 8.45, "difference_as_percent": -0.6}, "search_by_charge": {"+2": "It found no state more than 0.05 eV lower.", "+1": "It found no state more than 0.05 eV lower.", "0": "It found no state more than 0.05 eV lower.", "−1": "It found no state more than 0.05 eV lower.", "−2": "It found no state more than 0.05 eV lower.", "−3": "It found no state more than 0.05 eV lower."}}, "g0w0": {"method": "Our DFT code ran G₀W₀ from r²SCAN, without spin–orbit coupling, on the host's own cell, with a k-mesh of 3×3×3, and on the defect's closed shells, with the supercell's 80 sites and one k-point. A closed shell's quasiparticle gives the level with the atoms held, and our own code corrects that for the cell's size, taking its charge as a point. VASP's energy of the relaxation that follows is added where an electron leaves, and subtracted where one arrives. A level that takes several electrons at once is the mean of its steps. These levels weren't converged in the cell's size or checked against measurements, and a d or f level can depend strongly on the functional from which G₀W₀ starts.", "host's_gap_eV": 7.62, "levels": {"(+2/+1)": {"r²SCAN's_level_as_percent_of_HSE06's_gap": 16, "doubt": "Our DFT code warned of this quasiparticle, or it mixes several of r²SCAN's orbitals.", "G₀W₀'s_level_above_its_valence_band_eV": 1.45, "as_percent_of_its_gap": 19, "steps": [{"from_charge": 1, "to_charge": 2, "G₀W₀'s_level_with_the_atoms_held_eV": 0.54, "r²SCAN's_relaxation_energy_eV": 0.84, "change_in_a_larger_supercell_eV": 0.07}]}, "(+1/0)": {"r²SCAN's_level_as_percent_of_HSE06's_gap": 20, "G₀W₀'s_level_above_its_valence_band_eV": 1.69, "as_percent_of_its_gap": 22, "steps": [{"from_charge": 1, "to_charge": 0, "G₀W₀'s_level_with_the_atoms_held_eV": 3.84, "r²SCAN's_relaxation_energy_eV": 2.02, "change_in_a_larger_supercell_eV": -0.13}]}, "(−2/−3)": {"r²SCAN's_level_as_percent_of_HSE06's_gap": 57, "G₀W₀'s_level_above_its_valence_band_eV": 4.11, "as_percent_of_its_gap": 54, "steps": [{"from_charge": -3, "to_charge": -2, "G₀W₀'s_level_with_the_atoms_held_eV": 3.59, "r²SCAN's_relaxation_energy_eV": 0.68, "change_in_a_larger_supercell_eV": -0.17}]}}}}, "HSE06": {"method": {"name": "HSE06 supercell at one k-point, with the atoms relaxed from where r²SCAN left them after a search in PBEsol, and also from where the other hybrid did, and from its own state with a further hole, and from the structures that were supplied afterwards, and corrected for its size, with r²SCAN's changes of energy in a larger supercell of 160 atoms", "program": "Our DFT code, after the semilocal runs in VASP 6.6.1, with our own scripts for the search, the relaxations and the size correction", "known_error": "As it's run here, against 18 measured levels of s and p elements on a site (13 in Si or Ge), this method was 0.08 eV off on average, or 9% of the gap (36% at worst), and mostly too high, where guessing mid-gap is 32% off. That passed our mark. The tests of the method as it's run here weren't blind: the calculation, and our rules for which values count, were refined after results on those cases had been seen, though nothing was fitted to them."}, "values": {"host_band_gap_eV": 6.6, "stable_charges": [2, 1, -1, -2, -3], "transition_levels": [{"charges": "+2/+1", "above_valence_band_eV": 0.91, "below_conduction_band_eV": 5.68}, {"charges": "+1/-1", "above_valence_band_eV": 1.7, "below_conduction_band_eV": 4.89}, {"charges": "-1/-2", "above_valence_band_eV": 2.65, "below_conduction_band_eV": 3.94}, {"charges": "-2/-3", "above_valence_band_eV": 3.53, "below_conduction_band_eV": 3.06}], "capture_of_a_carrier": {"charge_before": -3, "captures": "hole", "zero_phonon_line_eV": 3.53, "relaxation_energy_eV": 0.89, "mean_phonon_energy_meV": 86, "huang_rhys_factor": 10.4, "classical_barrier_to_nonradiative_capture_eV": 1.95, "emission_peak_if_radiative_eV": 2.64, "emission_width_at_300_K_eV": 0.68}}}, "DD-RSH-CAM": {"method": {"name": "DD-RSH-CAM supercell at one k-point, with the atoms relaxed from where r²SCAN left them after a search in PBEsol, and also from where the other hybrid did, and from its own state with a further hole, and from the structures that were supplied afterwards, and corrected for its size, with r²SCAN's changes of energy in a larger supercell of 160 atoms", "program": "Our DFT code, after the semilocal runs in VASP 6.6.1, with our own scripts for the search, the relaxations and the size correction", "known_error": "As it's run here, against 16 measured levels of s and p elements on a site (13 in Si or Ge), this method was 0.10 eV off on average, or 10% of the gap (42% at worst), and mostly too high, where guessing mid-gap is 31% off. That passed our mark. It gave no value for 2 more. The tests of the method as it's run here weren't blind: the calculation, and our rules for which values count, were refined after results on those cases had been seen, though nothing was fitted to them."}, "values": {"host_band_gap_eV": 8.13, "stable_charges": [3, 2, 1, 0, -1, -2, -3], "further_charges_may_be_stable": true, "transition_levels": [{"charges": "+3/+2", "above_valence_band_eV": 1.1, "below_conduction_band_eV": 7.03}, {"charges": "+2/+1", "above_valence_band_eV": 1.94, "below_conduction_band_eV": 6.19}, {"charges": "+1/0", "above_valence_band_eV": 2.27, "below_conduction_band_eV": 5.85}, {"charges": "0/-1", "above_valence_band_eV": 2.99, "below_conduction_band_eV": 5.14}, {"charges": "-1/-2", "above_valence_band_eV": 3.71, "below_conduction_band_eV": 4.42}, {"charges": "-2/-3", "above_valence_band_eV": 4.72, "below_conduction_band_eV": 3.4}], "capture_of_a_carrier": {"charge_before": -1, "captures": "electron", "zero_phonon_line_eV": 4.42, "relaxation_energy_eV": 1.22, "mean_phonon_energy_meV": 93, "huang_rhys_factor": null, "classical_barrier_to_nonradiative_capture_eV": 2.1, "emission_peak_if_radiative_eV": 3.2, "emission_width_at_300_K_eV": 0.81}}}}, "agreement": "The functionals r²SCAN, HSE06 and DD-RSH-CAM agree that this defect can turn positive (a donor level) or negative (an acceptor level), but not on its charges: in r²SCAN it is stable at a charge of +2, +1, 0, −1, −2 and −3; in HSE06 at +2, +1, −1, −2 and −3; in DD-RSH-CAM at +3, +2, +1, 0, −1, −2 and −3. A level counts here however deep it is, and needn't dope the crystal. Further charges may be stable in DD-RSH-CAM. Of the levels that can be compared, (+2/+1) differs most: r²SCAN, HSE06 and DD-RSH-CAM put it 16%, 14% and 24% of the way up their gaps, and differ by 10% of the gap. These results aren't independent: they share the structures that were supplied, the hybrids otherwise start from r²SCAN's structures and spins, from each other's, or from their own with a further hole, and try no other charge, and r²SCAN takes HSE06's band edges. At a charge of +1 their spins differ, with a net moment of 0 μB in r²SCAN, 0 μB in HSE06 and 4 μB in DD-RSH-CAM. At a charge of 0 their spins differ, with a net moment of 1 μB in r²SCAN, 1 μB in HSE06 and 3 μB in DD-RSH-CAM. At a charge of −1 their spins differ, with a net moment of 2 μB in r²SCAN, 0 μB in HSE06 and 2 μB in DD-RSH-CAM.", "formation_energy_from_the_elements_in_mid_gap": {"about": "The guest comes from its element at 0 K, and any atom that it replaces returns to its own, so no compound limits their chemical potentials. The Fermi level is in the middle of HSE06's gap, and each method has its own lowest charge there. The elements have r²SCAN's structures and magnetic orders in each method, but for weak moments and moves worth under 0.05 eV, and any change that r²SCAN found in a larger supercell is added in each, unless the notes on HSE06 say otherwise. Unless it's noted otherwise, the r²SCAN and rev-vdW-DF2 values are VASP's, shifted by our DFT code's difference from it on single points in r²SCAN. The HSE06 value comes from the same code and supercells as its levels, with no dispersion forces. The rev-vdW-DF2 value comes from single points in VASP on r²SCAN's structures and spins, at each charge within 0.5 eV of the lowest in r²SCAN. HSE06's and rev-vdW-DF2's formation energies haven't been checked against measurements.", "r²SCAN": {"program": "VASP, shifted towards our DFT code", "charge": -2, "energy_eV": 8.45}, "HSE06": {"program": "our DFT code", "charge": -2, "energy_eV": 8.87, "by_charge_with_fermi_level_at_valence_band_top_eV": {"+2": 8.49, "+1": 9.41, "−1": 12.81, "−2": 15.47, "−3": 19.0}}, "rev-vdW-DF2": {"program": "VASP, shifted towards our DFT code", "charge": -2, "energy_eV": 7.7}, "agreement": {"on_the_sign": "they agree", "spread_eV": 1.17, "spread_as_percent_of_the_mean_size": 14}}, "explaining_quantities": {"about": "These are for the first supercell, and the charges that came out stable, except those whose energy is only an estimate. Each functional relaxes from the last one's structure, and stops once it's predicted to gain under 8 meV more (16 in r²SCAN, after its first step), so distances may be a few hundredths of an Å off its own minimum, or still the last one's. One k-point can split bonds that should be equal, by as much as 6% for a soft centre in a narrow gap, and so a splitting of that size doesn't show a real distortion. A guest's move off its site may be false too. Orbitals are Kohn–Sham ones at the supercell's one k-point, which misses the band edges, and count from that functional's own valence-band top with no correction for the cell's charge, so they aren't transition levels. The nearest atoms needn't all be bonded.", "host_band_edges_on_r²SCAN's_structure_with_the_mean_potentials_aligned": {"r²SCAN": {"valence_band_top_eV": 0.0, "conduction_band_bottom_eV": 5.63}, "HSE06": {"valence_band_top_eV": -0.72, "conduction_band_bottom_eV": 5.9}}, "host_static_permittivity_in_r²SCAN_principal_values": [5.4, 6.1, 6.5], "r²SCAN": {"moments_and_shares": "within VASP's atomic spheres", "nearest_atoms_of_the_replaced_atom_Å": {"O": [1.62], "N": [1.72, 1.72, 1.73]}, "by_charge": {"+2": {"nearest_atoms_Å": {"O": [2.4, 2.68, 2.87], "N": [2.73, 2.75, 2.85, 2.9], "Si": [2.94]}, "guest_off_its_site_Å": 2.55, "largest_move_of_a_host_atom_Å": 1.3, "the_cell's_moment_μB": 1, "moment_on_the_guest_μB": 0.0, "highest_filled_orbital": {"eV": 0.29, "percent_on_the_guest": 2}, "lowest_empty_orbital": {"eV": 1.62, "percent_on_the_guest": 0}}, "+1": {"nearest_atoms_Å": {"O": [2.38, 2.67], "N": [2.67, 2.83, 2.95], "Si": [2.89]}, "guest_off_its_site_Å": 2.29, "largest_move_of_a_host_atom_Å": 1.35, "the_cell's_moment_μB": 0, "highest_filled_orbital": {"eV": 0.9, "percent_on_the_guest": 0}, "lowest_empty_orbital": {"eV": 2.12, "percent_on_the_guest": 1}}, "0": {"nearest_atoms_Å": {"O": [2.33, 2.53], "N": [2.73, 2.86, 2.86], "Si": [2.88, 2.89]}, "guest_off_its_site_Å": 2.62, "largest_move_of_a_host_atom_Å": 0.47, "the_cell's_moment_μB": 1, "moment_on_the_guest_μB": 0.01, "highest_filled_orbital": {"eV": 0.34, "percent_on_the_guest": 2}, "lowest_empty_orbital": {"eV": 1.38, "percent_on_the_guest": 2}}, "-1": {"nearest_atoms_Å": {"O": [2.32, 2.5], "N": [2.73, 2.73], "Si": [2.83, 2.85]}, "guest_off_its_site_Å": 2.39, "largest_move_of_a_host_atom_Å": 0.69, "the_cell's_moment_μB": 2, "moment_on_the_guest_μB": 0.0, "highest_filled_orbital": {"eV": 0.87, "percent_on_the_guest": 2}, "lowest_empty_orbital": {"eV": 1.42, "percent_on_the_guest": 0}}, "-2": {"nearest_atoms_Å": {"O": [2.32, 2.54], "N": [2.66, 2.68, 2.74], "Si": [2.8, 2.87]}, "guest_off_its_site_Å": 2.2, "largest_move_of_a_host_atom_Å": 0.81, "the_cell's_moment_μB": 1, "moment_on_the_guest_μB": 0.0, "highest_filled_orbital": {"eV": 1.31, "percent_on_the_guest": 0}, "lowest_empty_orbital": {"eV": 2.07, "percent_on_the_guest": 0}}, "-3": {"nearest_atoms_Å": {"O": [2.32, 2.56], "N": [2.58, 2.65, 2.74], "Si": [2.82, 2.87]}, "guest_off_its_site_Å": 2.13, "largest_move_of_a_host_atom_Å": 0.92, "the_cell's_moment_μB": 0, "highest_filled_orbital": {"eV": 1.84, "percent_on_the_guest": 0}, "lowest_empty_orbital": {"eV": 6.27, "percent_on_the_guest": 4}}}}, "HSE06": {"moments_and_shares": "Hirshfeld's and Voronoi's, in our DFT code", "nearest_atoms_of_the_replaced_atom_Å": {"O": [1.62], "N": [1.72, 1.72, 1.73]}, "by_charge": {"+2": {"nearest_atoms_Å": {"O": [2.37, 2.68, 2.85], "N": [2.71, 2.77, 2.87, 2.89], "Si": [2.94]}, "guest_off_its_site_Å": 2.57, "largest_move_of_a_host_atom_Å": 1.33, "the_cell's_moment_μB": 1, "moment_on_the_guest_μB": 0.0, "highest_filled_orbital": {"eV": 0.32, "percent_on_the_guest": 1}, "lowest_empty_orbital": {"eV": 2.68, "percent_on_the_guest": 0}}, "+1": {"nearest_atoms_Å": {"O": [2.37, 2.65], "N": [2.67, 2.89], "Si": [2.86]}, "guest_off_its_site_Å": 2.32, "largest_move_of_a_host_atom_Å": 1.36, "the_cell's_moment_μB": 0, "highest_filled_orbital": {"eV": 0.91, "percent_on_the_guest": 0}, "lowest_empty_orbital": {"eV": 3.4, "percent_on_the_guest": 1}}, "-1": {"nearest_atoms_Å": {"N": [2.49, 2.52, 2.71, 2.93, 3.07], "O": [2.53, 2.54, 2.92], "Si": [2.87, 3.03]}, "guest_off_its_site_Å": 2.73, "largest_move_of_a_host_atom_Å": 0.91, "the_cell's_moment_μB": 0, "highest_filled_orbital": {"eV": 1.12, "percent_on_the_guest": 1}, "lowest_empty_orbital": {"eV": 5.6, "percent_on_the_guest": 0}}, "-2": {"nearest_atoms_Å": {"O": [2.32, 2.55], "N": [2.64, 2.67, 2.73], "Si": [2.8, 2.86]}, "guest_off_its_site_Å": 2.19, "largest_move_of_a_host_atom_Å": 0.8, "the_cell's_moment_μB": 1, "moment_on_the_guest_μB": 0.0, "highest_filled_orbital": {"eV": 1.27, "percent_on_the_guest": 0}, "lowest_empty_orbital": {"eV": 3.16, "percent_on_the_guest": 0}}, "-3": {"nearest_atoms_Å": {"O": [2.31, 2.58], "N": [2.57, 2.64, 2.73], "Si": [2.82, 2.87]}, "guest_off_its_site_Å": 2.12, "largest_move_of_a_host_atom_Å": 0.91, "the_cell's_moment_μB": 0, "highest_filled_orbital": {"eV": 1.72, "percent_on_the_guest": 0}, "lowest_empty_orbital": {"eV": 7.21, "percent_on_the_guest": 1}}}}, "DD-RSH-CAM": {"moments_and_shares": "Hirshfeld's and Voronoi's, in our DFT code", "nearest_atoms_of_the_replaced_atom_Å": {"O": [1.61], "N": [1.72, 1.72, 1.73]}, "by_charge": {"+3": {"nearest_atoms_Å": {"O": [2.46, 2.55, 2.83], "N": [2.51, 2.69, 2.71, 3.02], "Si": [3.05]}, "guest_off_its_site_Å": 2.72, "largest_move_of_a_host_atom_Å": 1.86, "the_cell's_moment_μB": 2, "moment_on_the_guest_μB": 0.02, "highest_filled_orbital": {"eV": 0.11, "percent_on_the_guest": 1}, "lowest_empty_orbital": {"eV": 4.39, "percent_on_the_guest": 0}}, "+2": {"nearest_atoms_Å": {"O": [2.34, 2.67, 2.83], "N": [2.72, 2.77, 2.87, 2.9]}, "guest_off_its_site_Å": 2.65, "largest_move_of_a_host_atom_Å": 1.39, "the_cell's_moment_μB": 1, "moment_on_the_guest_μB": 0.0, "highest_filled_orbital": {"eV": 0.3, "percent_on_the_guest": 2}, "lowest_empty_orbital": {"eV": 4.82, "percent_on_the_guest": 0}}, "+1": {"nearest_atoms_Å": {"O": [2.31, 2.49], "N": [2.74, 2.8, 2.86, 2.88]}, "guest_off_its_site_Å": 2.7, "largest_move_of_a_host_atom_Å": 0.46, "the_cell's_moment_μB": 4, "moment_on_the_guest_μB": 0.04, "highest_filled_orbital": {"eV": -0.1, "percent_on_the_guest": 0}, "lowest_empty_orbital": {"eV": 4.47, "percent_on_the_guest": 3}}, "0": {"nearest_atoms_Å": {"O": [2.3, 2.54], "N": [2.74, 2.81, 2.86]}, "guest_off_its_site_Å": 2.7, "largest_move_of_a_host_atom_Å": 0.44, "the_cell's_moment_μB": 3, "moment_on_the_guest_μB": 0.02, "highest_filled_orbital": {"eV": 0.64, "percent_on_the_guest": 1}, "lowest_empty_orbital": {"eV": 4.49, "percent_on_the_guest": 1}}, "-1": {"nearest_atoms_Å": {"O": [2.29, 2.59], "N": [2.75, 2.75, 2.78], "Si": [2.83]}, "guest_off_its_site_Å": 2.58, "largest_move_of_a_host_atom_Å": 0.54, "the_cell's_moment_μB": 2, "moment_on_the_guest_μB": 0.0, "highest_filled_orbital": {"eV": 0.85, "percent_on_the_guest": 2}, "lowest_empty_orbital": {"eV": 4.73, "percent_on_the_guest": 0}}, "-2": {"nearest_atoms_Å": {"O": [2.3, 2.58], "N": [2.61, 2.68, 2.72], "Si": [2.82, 2.87]}, "guest_off_its_site_Å": 2.19, "largest_move_of_a_host_atom_Å": 0.77, "the_cell's_moment_μB": 1, "moment_on_the_guest_μB": 0.0, "highest_filled_orbital": {"eV": 1.34, "percent_on_the_guest": 0}, "lowest_empty_orbital": {"eV": 5.36, "percent_on_the_guest": 0}}, "-3": {"nearest_atoms_Å": {"O": [2.29, 2.6], "N": [2.58, 2.62, 2.72], "Si": [2.83]}, "guest_off_its_site_Å": 2.12, "largest_move_of_a_host_atom_Å": 0.89, "the_cell's_moment_μB": 0, "highest_filled_orbital": {"eV": 1.79, "percent_on_the_guest": 0}, "lowest_empty_orbital": {"eV": 8.8, "percent_on_the_guest": 2}}}}}, "structure": {"host": {"relaxed_in": "r²SCAN", "relaxed_by": "our DFT code", "cell": {"a": 8.885, "b": 5.501, "c": 4.856}, "sites": [["Si", "8b", 0.1768, 0.1507, 0], ["O", "4a", 0, 0.2111, 0.0515], ["N", "8b", 0.2182, 0.1241, 0.6551]], "starting_structure": "a measured one from the Crystallography Open Database"}, "defect_in_r²SCAN": {"supercell_vectors_Å": [[8.885, -5.501, 0.0], [-8.885, -5.501, 0.0], [0.0, -5.501, -9.712]], "the_16_nearest_atoms_from_the_guest_by_charge_Å": {"+2": [["O", -0.15, -2.39, 0.18], ["O", -0.34, 1.53, -2.18], ["N", 1.68, 2.01, 0.74], ["N", 2.12, 0.48, -1.69], ["N", -2.58, -1.0, 0.68], ["O", -0.23, 1.34, 2.52], ["N", -2.19, 1.78, 0.68], ["Si", -1.74, -2.37, -0.07], ["Si", -3.07, 0.48, -0.06], ["Si", 2.73, 1.52, -0.51], ["N", -2.69, 0.35, -1.72], ["Si", 1.36, 1.7, 2.41], ["Si", 1.2, 1.67, -2.52], ["N", 1.4, -2.29, -1.94], ["Si", -1.84, 1.64, 2.37], ["N", 2.55, -2.21, 0.81]], "+1": [["O", -0.44, -2.14, 0.95], ["O", -0.44, 1.76, -1.96], ["N", 2.05, 0.72, -1.55], ["N", 1.53, 2.19, 0.93], ["Si", -1.9, -2.14, 0.36], ["N", 1.38, -2.04, -1.63], ["N", -2.81, -0.76, 0.99], ["Si", 2.6, 1.69, -0.3], ["N", -2.78, 0.58, -1.42], ["N", -2.28, 2.0, 0.97], ["Si", 1.11, 1.91, -2.32], ["O", -0.33, 1.55, 2.81], ["Si", -3.19, 0.73, 0.24], ["N", 2.49, -2.01, 1.06], ["Si", 2.39, -0.9, -2.22], ["N", -2.23, -2.17, -1.37]], "0": [["O", -0.15, -2.22, 0.7], ["O", -0.13, 1.41, -2.1], ["N", 1.81, 1.84, 0.87], ["N", 2.35, 0.49, -1.55], ["N", -2.08, 1.74, 0.9], ["Si", 2.8, 0.65, 0.1], ["Si", -1.66, -2.35, 0.23], ["N", -2.61, -1.0, 0.9], ["N", 2.67, -0.87, 0.87], ["N", -2.57, 0.36, -1.5], ["O", -0.11, 1.32, 2.74], ["Si", -3.03, 0.5, 0.16], ["Si", 1.45, 1.74, -2.34], ["N", 1.6, -2.22, -1.79], ["Si", -1.74, 1.65, -2.3], ["Si", 1.47, 1.7, 2.57]], "-1": [["O", -0.38, -1.91, 1.27], ["O", -0.21, 1.69, -1.83], ["N", 2.28, 0.75, -1.29], ["N", 2.41, -0.62, 1.13], ["Si", -1.81, -2.09, 0.61], ["Si", 2.7, 0.83, 0.4], ["N", 1.7, 2.08, 1.13], ["N", 1.58, -1.99, -1.45], ["N", -2.64, 0.61, -1.2], ["N", -2.81, -0.76, 1.2], ["N", -2.14, 1.99, 1.19], ["Si", 1.39, 1.99, -2.06], ["N", -2.11, -2.13, -1.14], ["Si", -3.12, 0.77, 0.45], ["Si", -1.82, 1.91, -2.0], ["Si", 2.63, -0.79, -2.02]], "-2": [["O", -0.58, -1.63, 1.55], ["O", -0.3, 1.88, -1.67], ["N", 2.2, 0.94, -1.15], ["N", 1.5, -1.81, -1.28], ["N", 2.38, -0.4, 1.3], ["Si", -1.95, -1.85, 0.79], ["Si", 2.62, 1.03, 0.56], ["N", -2.75, 0.83, -1.05], ["N", -2.2, -1.91, -0.98], ["N", 1.61, 2.29, 1.28], ["Si", 1.31, 2.18, -1.91], ["Si", 2.5, -0.64, -1.86], ["N", -2.99, -0.54, 1.35], ["Si", -1.9, 2.12, -1.84], ["N", -2.25, 2.21, 1.35], ["Si", -3.24, 1.0, 0.61]], "-3": [["O", -0.77, -1.4, 1.68], ["O", -0.35, 1.95, -1.62], ["N", 1.44, -1.69, -1.32], ["N", 2.17, 1.03, -1.12], ["N", 2.38, -0.31, 1.34], ["Si", -2.06, -1.72, 0.86], ["Si", 2.58, 1.11, 0.59], ["N", -2.26, -1.81, -0.93], ["N", 1.55, 2.34, 1.33], ["N", -2.81, 0.92, -0.99], ["Si", 2.47, -0.55, -1.85], ["Si", 1.26, 2.26, -1.86], ["Si", -1.95, 2.2, -1.79], ["N", -3.16, -0.45, 1.39], ["N", -2.32, 2.29, 1.4], ["Si", -3.34, 1.09, 0.65]]}}}, "notes": {"on all the methods": ["Charges from +3 to −3 were calculated, in a supercell of 80 atoms whose images lie 10.4 Å apart. There, at one mean-value k-point, away from Γ, VASP relaxed 148 defect structures with PBEsol, and then, with r²SCAN, the best at each charge that the defect held. A relaxation stops, often at its first step in the second functional, once it is predicted to gain under 4 meV more in the first or 8 meV in the second (16 after its first step), and that gain is counted. One that runs out of steps may have up to 50 meV left. The size correction (after Kumagai and Oba) uses a static permittivity of 5.4 to 6.5 by axis. Of the structures in PBEsol, 76 began from random distortions, at charges of +3, +2, +1, 0, −1, −2 and −3, and six of these came to no usable end. Where PBEsol left other forms near the best there, the lowest few were relaxed in r²SCAN too. Last, eight in PBEsol began from the best structure of a nearby charge. That stage found no clearly lower state that is counted. After all that, one more structure was supplied, since other runs of ours suggested a lower state or a further stable charge. At 0 there was one that we had relaxed from a starting structure with opposed moments. That one was relaxed in r²SCAN in the first supercell and, if it was sound there, in the larger one, which decides. That lowered r²SCAN's own state by 0.52 eV at 0. No such find was supplied at other charges, whose changes in the larger supercell stay as they were.", "At a charge of −1 at least one starting structure didn't settle, or moved atoms too far out for this cell, and is left out.", "Only the nearest neighbours are listed, so longer bonds may be left out.", "Every value leaves out spin–orbit coupling, which in r²SCAN hardly changes the host's gap.", "The host was relaxed with its symmetry kept. On a coarser k-mesh that both codes took, VASP's gap with the supercell's PAW files differs from our DFT code's in HSE06 by +0.005 eV (+0.1%), and in DD-RSH-CAM by +0.015 eV (+0.2%).", "DD-RSH-CAM's share of exact exchange comes from the electronic permittivity in r²SCAN, and wasn't made self-consistent. Fitted to the screening in the random-phase approximation on r²SCAN's bands, its inverse range is 1.41 Å⁻¹.", "The search can still miss a lower structure. In 91 settled defects of a random sample, twelve further random starting structures at each charge that they held lowered the least energy at some Fermi level by over 0.1 eV in 11, in r²SCAN's first supercell. The median of those falls was 0.4 eV (17% of the gap), and the largest 1.9 eV. Counting unstable charges too, 27 of 424 states fell by over 0.1 eV. This record's values include no such further random structures.", "To scale any error here, 0.1 eV is 1.5% of this crystal's gap in HSE06. The tests and other runs of ours that the methods' notes cite mostly used earlier builds of the programs."], "on r²SCAN": ["Aligned by the mean electrostatic potential, HSE06's valence-band top lies 0.72 eV below r²SCAN's, and its conduction-band bottom 0.27 eV above r²SCAN's, whose gap is 5.63 eV with the supercell's settings. Unless it is said below, a deep level stays put while those edges move, so its depth changes by that edge's shift.", "With r²SCAN, VASP also relaxed the states that are stable or nearly so in a larger supercell, of 160 atoms whose images lie 13.2 Å apart, and corrected them likewise. That changed their energies by +0.03 eV at +3, −0.03 eV at +2, +0.05 eV at +1, −0.09 eV at 0, −0.18 eV at −1, −0.26 eV at −2 and −0.43 eV at −3. The results include those changes, while the structures and the relaxation that follows a capture are the first cell's. Any other charge takes the change of the nearest one that was repeated. Counting from the valence-band top, the first cell alone gave (+2/+1) at 1.01 eV; (+1/0) at 1.43 eV; (0/−1) at 1.94 eV; (−1/−2) at 2.82 eV; (−2/−3) at 3.93 eV. A still larger cell might move (+1/0), (−2/−3) and the formation energy by up to as much again, either way.", "At a charge of −3, it has 2 O at 2.32 to 2.56 Å, 3 N at 2.58 to 2.74 Å and 1 Si at 2.82 Å, where Si had 1 O at 1.62 Å and 3 N at 1.72 Å (of which 1 N is now 3.81 Å away), and lies 2.1 Å off the site, and one O atom has moved 0.9 Å away from the defect's site. At a charge of −2, with one unpaired electron and 64% of the atoms' spin on one N, it has 2 O at 2.32 to 2.54 Å, 3 N at 2.66 to 2.74 Å and 1 Si at 2.80 Å, where Si had 1 O at 1.62 Å and 3 N at 1.72 Å (of which 1 N is now 3.97 Å away), and lies 2.2 Å off the site, and one O atom has moved 0.8 Å off its site. At a charge of −1, with two unpaired electrons and 66% of the atoms' spin on two N, it has 2 O at 2.32 to 2.50 Å and 2 N at 2.73 Å, where Si had 1 O at 1.62 Å and 3 N at 1.72 Å (of which 2 N are now 2.93 to 4.17 Å away), and lies 2.4 Å off the site. At a charge of 0, with one unpaired electron and 75% of the atoms' spin on three N, it has 2 O at 2.33 to 2.53 Å and 3 N at 2.73 to 2.86 Å, where Si had 1 O at 1.62 Å and 3 N at 1.72 Å (of which 3 N are now 2.94 to 4.23 Å away), and lies 2.6 Å off the site. At a charge of +1, it has 2 O at 2.38 to 2.67 Å, 3 N at 2.67 to 2.95 Å and 1 Si at 2.89 Å, where Si had 1 O at 1.62 Å and 3 N at 1.72 Å (of which 2 N are now 3.37 to 3.88 Å away), and lies 2.3 Å off the site, and one N atom has moved 1.3 Å off its site, and two N have formed a bond of 1.26 Å.", "At a charge of −3 the defect can capture a hole from the valence-band top, which frees 3.76 eV. The atoms then move, by 1.8 amu^½ Å in mass-weighted distance, and give 0.68 eV to phonons, so the emission peaks at 3.08 eV. Of that relaxation, 0.27 eV is the correction for the cell's size, mostly for the ions' polarisation beyond it. The motion and its forces are only those within the cell. By the forces that set off that motion, the phonons' mean energy is 83 meV, and so the Huang–Rhys factor is 8.2. That makes the band 0.56 eV wide at half its height in the cold, and 0.58 eV at 300 K. The two states' parabolas cross 3.5 eV up, which is the classical barrier to capture without light. Any error in HSE06's gap passes into these energies. Stiff modes rule the phonons' mean energy, so the Huang–Rhys factor is a lower bound. The hole is taken from its band's edge, though by this method it first traps itself in this crystal, by 0.26 eV, which would lower the zero-phonon line by as much. In our tests of an earlier version of this method in GaN, emission peaks were 0.15 to 0.9 eV too low, or 4 to 26% of its gap.", "N₂ and O₂ are taken as no richer than at 1000 K and 1 bar, and all else is at 0 K. With the Fermi level less than 0.51 eV below the conduction-band bottom its energy is below zero, so it would form until it had pushed the Fermi level back.", "The supercell's shape and volume were held, and the strain around this K reaches its images, so the formation energies may be too high or too low.", "The size correction reaches 3.0 eV in the first supercell, so the energy at a charge of +3 and −3 is less sure. The charge +1 is stable by only 0.11 eV, which is within this method's error, so it may not be stable at all. Its structure at a charge of +2 isn't described here, and may differ by bonds that are broken or made. HSE06 often makes so wide a gap too narrow, by a few tenths of an eV or, in the widest, by over 2 eV, so levels may lie further from one edge or both than is given, and one just inside the true gap may be missed. The edges' error also passes into the formation energies of charged states, and of those with a shallow or localised carrier.", "The chemical potentials rest on energies at 0 K in r²SCAN, by our DFT code, of the elements, the host and any competing phases, each relaxed within its symmetry and searched for lower magnetic states in small cells. Those phases were picked from lists of known and predicted crystals by earlier calculations and learned potentials' estimates, so one may have been missed. Unmeasured cells that seem to be only the host with a little of the guest weren't counted.", "The potentials depend on a compound of which our lists have no measured structure. If it isn't really so stable, the defect would usually cost less.", "Between the charges +2 and +1 this K's Bader charge changes by only 0.01 e, so the carriers that make that difference probably lie mostly on the host's atoms.", "Between the charges +1 and 0 this K's Bader charge changes by only 0.02 e, so the carriers that make that difference probably lie mostly on the host's atoms.", "Between the charges 0 and −1 this K's Bader charge changes by only 0.01 e, so the carriers that make that difference probably lie mostly on the host's atoms.", "Between the charges −1 and −2 this K's Bader charge changes by only 0.01 e, so the carriers that make that difference probably lie mostly on the host's atoms.", "Between the charges −2 and −3 this K's Bader charge changes by only 0.01 e, so the carriers that make that difference probably lie mostly on the host's atoms.", "At a charge of −3, −2, −1, 0 and +1 it has moved so far that it is really an interstitial beside a vacancy.", "This K has no valence electron left to give once the defect's charge is −3, so at +1 the further holes are on the host's atoms."], "on HSE06": ["Our DFT code then relaxed the perfect cell and twelve of the defect's structures in HSE06, on the same lattice. The perfect cell's atoms hardly moved. The valence-band top and the gap of 6.60 eV are HSE06's by our DFT code for the crystal's own cell, whose atoms were relaxed likewise, but on a k-mesh and with its symmetry kept. That narrowed the gap by 0.02 eV.", "At each structure's end our DFT code searched for a lower electronic state, with the net spin free. The atoms were held in that search, so it can miss a state that is lower only once they have moved. For the states that count it found none more than 0.03 eV lower.", "At a charge of +2 the defect was also relaxed from the structure and spin that it first had in DD-RSH-CAM, which gave no clearly lower state that it holds tightly. At a charge of −1 the defect was also relaxed from the structure and spin that it first had in DD-RSH-CAM, which gave no clearly lower state that it holds tightly. At a charge of −1 the defect was also relaxed from this hybrid's state at a charge of −2, with a further hole put on another N nearby, which gave no clearly lower state with that hole trapped. Last, this hybrid relaxed the defect straight from each supplied structure. At 0 that gave the state that counts, whose gain on relaxing is from there.", "With r²SCAN, VASP also relaxed the states that are stable or nearly so in a larger supercell, of 160 atoms whose images lie 13.2 Å apart, and corrected them likewise. That changed their energies by +0.03 eV at +3, −0.03 eV at +2, +0.05 eV at +1, −0.09 eV at 0, −0.18 eV at −1, −0.26 eV at −2 and −0.43 eV at −3. HSE06 wasn't run in that cell, and its energies at those charges are given the same changes. A still larger cell might move a level by up to as much again, either way. Any other charge takes the change of the nearest one that was repeated.", "As the Fermi level rises through the gap, the defect's charge goes from +2 to +1, then −1, then −2, then −3. (+2/+1) lies 0.91 eV above the valence-band top and 5.68 eV below the conduction-band bottom. (+1/−1) lies 1.70 eV above the valence-band top and 4.89 eV below the conduction-band bottom. It takes more than one electron at once (negative U), and there the charge 0 lies 0.10 eV higher. (−1/−2) lies 2.65 eV above the valence-band top and 3.94 eV below the conduction-band bottom. (−2/−3) lies 3.53 eV above the valence-band top and 3.06 eV below the conduction-band bottom.", "Counting from the valence-band top, the study from r²SCAN's energies, in HSE06's gap of 6.62 eV on r²SCAN's structure, has (+2/+1) at 1.08 eV; (+1/0) at 1.30 eV; (0/−1) at 1.84 eV; (−1/−2) at 2.74 eV; (−2/−3) at 3.76 eV.", "At a charge of −3, it has 2 O at 2.31 to 2.58 Å and 3 N at 2.57 to 2.73 Å, where Si had 1 O at 1.62 Å and 3 N at 1.72 Å (of which 1 N is now 3.80 Å away), and lies 2.1 Å off the site, and one O atom has moved 0.9 Å away from the defect's site. At a charge of −2, with one unpaired electron and 68% of the atoms' spin on one N, it has 2 O at 2.32 to 2.55 Å, 3 N at 2.64 to 2.73 Å and 1 Si at 2.80 Å, where Si had 1 O at 1.62 Å and 3 N at 1.72 Å (of which 1 N is now 3.99 Å away), and lies 2.2 Å off the site, and one O atom has moved 0.8 Å off its site. At a charge of −1, it has 4 N at 2.49 to 2.93 Å, 3 O at 2.53 to 2.92 Å and 2 Si at 2.87 to 3.03 Å, where Si had 1 O at 1.62 Å, 3 N at 1.72 Å and 1 Si at 3.04 Å (of which 1 O is now 3.96 Å away and 1 N is now 3.41 Å away), and lies 2.7 Å off the site, and one O atom has moved 0.9 Å off its site, and one N and one O have formed a bond of 1.47 Å. At a charge of +1, it has 2 O at 2.37 to 2.65 Å, 2 N at 2.67 to 2.89 Å and 1 Si at 2.86 Å, where Si had 1 O at 1.62 Å and 3 N at 1.72 Å (of which 3 N are now 2.97 to 3.92 Å away), and lies 2.3 Å off the site, and one N atom has moved 1.4 Å off its site, and two N have formed a bond of 1.24 Å. At a charge of +2, with one unpaired electron and 67% of the atoms' spin on one N, it has 3 O at 2.37 to 2.85 Å and 4 N at 2.71 to 2.89 Å, where Si had 1 O at 1.62 Å and 3 N at 1.72 Å (of which 3 N are now 3.40 to 4.12 Å away), and lies 2.6 Å off the site, and one N atom has moved 1.3 Å off its site, and two N have formed a bond of 1.24 Å.", "The defect's own relaxation in HSE06 gained 0.05 eV at +3, 0.06 eV at +2, 0.04 eV at +1, 0.03 eV at 0, 0.01 eV at −1, 0.04 eV at −2 and 0.01 eV at −3.", "At a charge of −3 the defect can capture a hole from the valence-band top, which frees 3.53 eV. The atoms then move, by 2.0 amu^½ Å in mass-weighted distance, and give 0.89 eV to phonons, so the emission peaks at 2.64 eV. Of that relaxation, 0.26 eV is the correction for the cell's size, mostly for the ions' polarisation beyond it. The motion and its forces are only those within the cell. By the forces that set off that motion, the phonons' mean energy is 86 meV, and so the Huang–Rhys factor is 10. That makes the band 0.65 eV wide at half its height in the cold, and 0.68 eV at 300 K. The two states' parabolas cross 2.0 eV up, which is the classical barrier to capture without light. Any error in HSE06's gap passes into these energies. Stiff modes rule the phonons' mean energy, so the Huang–Rhys factor is a lower bound. This hybrid's light, as it's calculated here, wasn't checked against measurement.", "HSE06 often makes so wide a gap too narrow, by a few tenths of an eV or, in the widest, by over 2 eV, so levels may lie further from one edge or both than is given, and one just inside the true gap may be missed.", "The search can miss holes that are trapped on separate anions, and the hybrid was given a further start for them only where its notes say so, on one choice of atoms. So a state with several holes may lie lower than any here, by some tenths of an eV or more, which would move or add levels on the valence band's side.", "At a charge of −3, −2, −1, +1 and +2 it has moved so far that it is really an interstitial beside a vacancy.", "This K has no valence electron left to give once the defect's charge is −3, so at −1 and +1 the further holes are on the host's atoms."], "on DD-RSH-CAM": ["Our DFT code then relaxed the perfect cell and 13 of the defect's structures in DD-RSH-CAM, on the same lattice. The perfect cell's atoms moved by up to 0.09 Å, which gained 0.27 eV, and the defect's structures were given the same moves beforehand. The valence-band top and the gap of 8.13 eV are DD-RSH-CAM's by our DFT code for the crystal's own cell, whose atoms were relaxed likewise, but on a k-mesh and with its symmetry kept. That narrowed the gap by 0.09 eV. DD-RSH-CAM's share of exact exchange falls from 100% at short range to 31% at long range, which is the inverse of the crystal's electronic permittivity, and is half way between at 0.3 Å.", "At each structure's end our DFT code searched for a lower electronic state, with the net spin free. The atoms were held in that search, so it can miss a state that is lower only once they have moved. For the states that count it found none more than 0.03 eV lower.", "At a charge of +2 the defect was also relaxed from the structure and spin that it first had in HSE06, which gave no clearly lower state that it holds tightly. At a charge of −1 the defect was also relaxed from the structure and spin that it first had in HSE06, which gave no clearly lower state that it holds tightly. At a charge of 0 the defect was also relaxed from this hybrid's state at a charge of −1, with a further hole put on another N nearby, which gave the state that counts, whose gain on relaxing is from there. It takes the larger supercell's change at −1, whatever is said of its own charge. At a charge of +1 the defect was also relaxed from this hybrid's state at a charge of 0, with a further hole put on another N nearby, which gave the state that counts, whose gain on relaxing is from there. It takes the larger supercell's change at 0, whatever is said of its own charge. Last, this hybrid relaxed the defect straight from each supplied structure. At 0 that gave no clearly lower state that is counted.", "With r²SCAN, VASP also relaxed the states that are stable or nearly so in a larger supercell, of 160 atoms whose images lie 13.2 Å apart, and corrected them likewise. That changed their energies by +0.03 eV at +3, −0.03 eV at +2, +0.05 eV at +1, −0.09 eV at 0, −0.18 eV at −1, −0.26 eV at −2 and −0.43 eV at −3. DD-RSH-CAM wasn't run in that cell, and its energies at those charges are given the same changes. A still larger cell might move a level by up to as much again, either way. Any other charge takes the change of the nearest one that was repeated.", "As the Fermi level rises through the gap, the defect's charge goes from +3 to +2, then +1, then 0, then −1, then −2, then −3. (+3/+2) lies 1.10 eV above the valence-band top and 7.03 eV below the conduction-band bottom. (+2/+1) lies 1.94 eV above the valence-band top and 6.19 eV below the conduction-band bottom. (+1/0) lies 2.27 eV above the valence-band top and 5.85 eV below the conduction-band bottom. (0/−1) lies 2.99 eV above the valence-band top and 5.14 eV below the conduction-band bottom. (−1/−2) lies 3.71 eV above the valence-band top and 4.42 eV below the conduction-band bottom. (−2/−3) lies 4.72 eV above the valence-band top and 3.40 eV below the conduction-band bottom.", "Counting from the valence-band top, the study from r²SCAN's energies, in HSE06's gap of 6.6 eV, has (+2/+1) at 1.08 eV; (+1/0) at 1.30 eV; (0/−1) at 1.84 eV; (−1/−2) at 2.74 eV; (−2/−3) at 3.76 eV. That puts (+2/+1) 5.53 eV, (+1/0) 5.32 eV, (0/−1) 4.78 eV, (−1/−2) 3.87 eV and (−2/−3) 2.85 eV below HSE06's conduction-band bottom.", "At a charge of −3, it has 2 O at 2.29 to 2.60 Å and 3 N at 2.58 to 2.72 Å, where Si had 1 O at 1.61 Å and 3 N at 1.72 Å (of which 1 N is now 3.82 Å away), and lies 2.1 Å off the site, and one O atom has moved 0.9 Å away from the defect's site. At a charge of −2, with one unpaired electron and 74% of the atoms' spin on one N, it has 2 O at 2.30 to 2.58 Å and 3 N at 2.61 to 2.72 Å, where Si had 1 O at 1.61 Å and 3 N at 1.72 Å (of which 1 N is now 4.00 Å away), and lies 2.2 Å off the site, and one O atom has moved 0.8 Å away from the defect's site. At a charge of −1, with two unpaired electrons and 75% of the atoms' spin on two N, it has 2 O at 2.29 to 2.59 Å and 3 N at 2.75 to 2.78 Å, where Si had 1 O at 1.61 Å and 3 N at 1.72 Å (of which 2 N are now 3.32 to 4.33 Å away), and lies 2.6 Å off the site. At a charge of 0, with three unpaired electrons and 77% of the atoms' spin on three N, it has 2 O at 2.30 to 2.54 Å and 2 N at 2.74 to 2.81 Å, where Si had 1 O at 1.61 Å and 3 N at 1.72 Å (of which 3 N are now 2.91 to 4.46 Å away), and lies 2.7 Å off the site. At a charge of +1, with four unpaired electrons and 80% of the atoms' spin on one O and three N, it has 2 O at 2.31 to 2.49 Å and 3 N at 2.74 to 2.86 Å, where Si had 1 O at 1.61 Å and 3 N at 1.72 Å (of which 3 N are now 2.88 to 4.35 Å away), and lies 2.7 Å off the site.", "The defect's own relaxation in DD-RSH-CAM gained 0.35 eV at +3, 0.38 eV at +2, 1.67 eV at +1, 0.58 eV at 0, 0.21 eV at −1, 0.13 eV at −2 and 0.07 eV at −3.", "At a charge of −1 the defect can capture an electron from the conduction-band bottom, which frees 4.42 eV. The atoms then move, by 4.5 amu^½ Å in mass-weighted distance, and give 1.22 eV to phonons, so the emission peaks at 3.20 eV. Of that relaxation, 0.35 eV is the correction for the cell's size, mostly for the ions' polarisation beyond it. The motion and its forces are only those within the cell. By the forces that set off that motion, the phonons' mean energy is 93 meV. That makes the band 0.79 eV wide at half its height in the cold, and 0.81 eV at 300 K. The two states' parabolas cross 2.1 eV up, which is the classical barrier to capture without light. Any error in DD-RSH-CAM's gap passes into these energies. Stiff modes rule the phonons' mean energy, and far softer ones the atoms' motion, so that Huang–Rhys factor can't be trusted. This hybrid's light, as it's calculated here, wasn't checked against measurement.", "In the study in r²SCAN, the last hole at a charge of +3 is bound hardly more deeply, if at all, than one that traps itself in the perfect crystal, which gains 0.26 eV with its self-interaction avoided. So it may belong or pass to the host, and that charge may not be stable. In our tests on oxides of Zn, Cd or main-group metals, DD-RSH-CAM's gap was usually wider than the measured one, in nine of them by 0.7 eV on average. So this gap may be too wide, and levels may lie nearer one edge or both than is given.", "The search can miss holes that are trapped on separate anions, and the hybrid was given a further start for them only where its notes say so, on one choice of atoms. So a state with several holes may lie lower than any here, by some tenths of an eV or more, which would move or add levels on the valence band's side.", "A further hole began with its spin parallel to the others. ", "At a charge of −3, −2, −1, 0 and +1 it has moved so far that it is really an interstitial beside a vacancy."]}, "run_times": ["HSE06 single point, with a search for lower states, in our DFT code, 2 runs (80 atoms): 199 to 333 s each on 8 vCPUs (AMD EPYC).", "HSE06 relaxation, with a search for lower states, in our DFT code, 13 runs (80 atoms): 94 to 2,193 s each on 8 vCPUs (AMD EPYC, Intel Xeon).", "HSE06 band edges of the host in our DFT code (10 atoms): 11 s on 16 vCPUs (AMD EPYC).", "HSE06 relaxation of the host's own cell in our DFT code (10 atoms): 100 s on 8 vCPUs (Intel Xeon).", "HSE06 band edges of the host in our DFT code (10 atoms): 27 s on 8 vCPUs (Intel Xeon).", "DD-RSH-CAM single point, with a search for lower states, in our DFT code, 2 runs (80 atoms): 254 to 1,842 s each on 8 vCPUs (AMD EPYC, Intel Xeon).", "DD-RSH-CAM relaxation, with a search for lower states, in our DFT code, 14 runs (80 atoms): 207 to 3,656 s each on 8 vCPUs (AMD EPYC, Intel Xeon).", "DD-RSH-CAM band edges of the host in our DFT code (10 atoms): 16 s on 16 vCPUs (AMD EPYC).", "DD-RSH-CAM relaxation of the host's own cell in our DFT code (10 atoms): 52 s on 8 vCPUs (AMD EPYC).", "DD-RSH-CAM band edges of the host in our DFT code (10 atoms): 79 s on 8 vCPUs (Intel Xeon).", "HSE06 single point of a reference in our DFT code, 2 runs (1 to 2 atoms): 11 to 16 s each on 8 vCPUs (AMD EPYC).", "r²SCAN single point, with a search for lower states, in our DFT code, 7 runs (80 atoms): 37 to 341 s each on 8 vCPUs (AMD EPYC, Intel Xeon).", "r²SCAN single point of a reference in our DFT code, 2 runs (1 to 2 atoms): 3 to 4 s each on 8 vCPUs (AMD EPYC).", "G₀W₀ of the host in our DFT code (10 atoms): 10 s on 16 vCPUs (AMD EPYC).", "G₀W₀ of a doped supercell in our DFT code, 2 runs (80 atoms): 145 to 156 s each on 16 vCPUs (Intel Xeon)."]}